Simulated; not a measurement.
{"formula": "In3ZrCl7", "space_group": "Cm", "property": "relaxed structure and formation energy", "method": {"name": "r²SCAN+rVV10", "program": "dft"}, "notes": ["The hull is built from a list of measured and predicted phases of these elements, in the same method. Most of those were relaxed by a learned potential and then loosely by DFT, which in a few left the potential's cell as it was.", "In our tests the cohesive energies of 22 transition metals missed by 0.4 eV per atom on average, and a compound carries its elements' errors in proportion.", "A label such as In1 counts that element's sites, in the structure's order.", "The formation energy is relative to fcc In, ω-Zr (lower in r²SCAN+rVV10 than its usual form) and Cl₂ molecules.", "Our list of phases has no other structure of this formula, so none was compared.", "The gap of a halide in r²SCAN+rVV10 is typically 25 to 35% too narrow, by our tests."], "structure": {"cell": {"a": 10.881, "b": 8.954, "c": 8.352, "beta": 124.18}, "sites": [["In", "2a", 0, 0, 0], ["In", "4b", -0.0003, 0.2936, 0.4436], ["Zr", "2a", 0.4941, 0, 0.9472], ["Cl", "2a", 0.0055, 0, 0.3554], ["Cl", "2a", 0.3128, 0, 0.0363], ["Cl", "2a", 0.6748, 0, 0.859], ["Cl", "4b", 0.1426, 0.3076, 0.204], ["Cl", "4b", 0.3573, 0.2025, 0.7122]], "relaxed_in": "r²SCAN+rVV10", "before_relaxation": {"source": "a calculated one from the Alexandria database", "space_group": "Cm", "cell": {"a": 11.06, "b": 9.375, "c": 8.335, "beta": 120.85}, "sites": [["In", "2a", 0, 0, 0], ["In", "4b", 0.006, 0.2863, 0.45], ["Zr", "2a", 0.4974, 0, 0.9568], ["Cl", "2a", 0.0042, 0, 0.3506], ["Cl", "2a", 0.3327, 0, 0.0795], ["Cl", "2a", 0.6677, 0, 0.8471], ["Cl", "4b", 0.1396, 0.3115, 0.1977], ["Cl", "4b", 0.361, 0.1922, 0.7308]]}}, "values": {"formation_energy_eV_per_atom": -1.529, "energy_above_hull_meV_per_atom": 43, "cohesive_energy_eV_per_atom": 3.63, "band_gap_eV": 1.99, "gap_is_direct": false, "least_direct_gap_eV": 2.02, "density_g_per_cm3": 3.37, "volume_Å3_per_atom": 30.6, "magnetic_order": "none", "dimensions_of_bonding": 3, "is_polar": true, "nearest_neighbours_Å": {"Zr–Cl": 2.46, "In–Cl": 2.74}, "neighbours": {"In1": "7 Cl at 2.93 to 3.33 Å", "In2": "7 Cl (1 at 2.74 and 6 at 3.15 to 3.41 Å)", "Zr": "6 Cl (3 at 2.46, 1 at 2.47 and 2 at 2.51 Å) [ZrCl₆ octahedron, angles 87 to 95°]", "Cl1": "3 In (2 at 2.74 and 1 at 2.93 Å)", "Cl2 and Cl3": "1 Zr at 2.46 to 2.47 Å and 1 In at 3.04 to 3.24 Å (Zr–Cl–In 147 to 161°)", "Cl4": "1 Zr at 2.51 Å and 2 In at 3.15 Å", "Cl5": "1 Zr at 2.46 Å and 3 In (1 at 3.32, 1 at 3.33 and 1 at 3.37 Å)"}, "shortest_distances_of_other_pairs_Å": {"In–In": 3.7}, "lowest_mixture_of_other_formulas": [{"formula": "In2ZrCl6", "space_group": "P4/mnc", "share_of_atoms": 0.818, "formation_energy_eV_per_atom": -1.697, "structure_is_by_analogy": true}, {"formula": "In7Cl9", "space_group": "Pa-3", "share_of_atoms": 0.162, "formation_energy_eV_per_atom": -1.137, "structure_is_from": "the Materials Project"}, {"formula": "In", "share_of_atoms": 0.02}], "energy_above_that_mixture_meV_per_atom": 43}, "notes_on_the_results": {"notes": ["DFT reaches this structure both by itself and after a learned potential has taken the relaxation's first steps. No distortion of lower symmetry was looked for, except any that an order of spins or orbitals brings, so the crystal may be unstable against one.", "Through its 7 Cl, each In shares edges with 6 In and 2 Zr, and corners with 2 In and 2 Zr. Through its 6 Cl, Zr shares edges with 6 In, and corners with 6 In.", "No moments survive from a start with parallel spins.", "The band gap is indirect, from Γ to the zone-boundary point k = (1, 0, −0.5). The least direct gap lies at Γ. Here k is in the reciprocal axes of the conventional cell."], "on_the_method": {"known_error": "On compounds with a large volume per atom in our tests, it missed measured formation enthalpies by 0.06 eV per atom and volumes by 1.7% on average. Its competing phases and elements may have used any of our builds. Put on one zero, their energies agreed within 0.13 meV per atom in nine of ten, but about one magnetic run in fifty ended in another state."}}, "run_times": {"relaxation_and_ground_state": ["The learned potential PET-MAD, first guess at the structure, which DFT may not use (11 atoms): 14 s on 4 vCPUs (AMD EPYC).", "r²SCAN+rVV10 single point, 2 runs (11 atoms, spin-polarised): 26 s (32 k-points) and 29 s (36 k-points) on 4 vCPUs (Intel Xeon).", "r²SCAN+rVV10 relaxation, 3 runs (11 atoms): from 5 s (120 k-points, 2 steps) to 7 s (32 k-points, 8 steps) on 16 vCPUs, summing to 18 s.", "r²SCAN+rVV10 relaxation (11 atoms, 18 k-points, 8 steps): 31 s on 4 vCPUs (Intel Xeon).", "r²SCAN+rVV10 single point with band energies (11 atoms, 32 k-points, bands at 77 k-points): 17 s on 16 vCPUs (Intel Xeon).", "r²SCAN+rVV10 single point with band energies (11 atoms, 32 k-points, bands at 11 k-points): 16 s on 4 vCPUs (Intel Xeon).", "Together these used 17 vCPU-minutes."]}}